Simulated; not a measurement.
{"series": "added H (2 for each (1×1) cell), on bare (110) faces of the class: compound semiconductor", "what_changes": "the material, and with it the slab's cell and thickness", "about": "These values are gathered from the members' own records, and the series may have further members that aren't given here. A pair of members is compared in the methods that have both. The methods disagree on it if two put it in opposite orders, each by more than any stated margin, and it's otherwise too close to tell if one is within that margin. Signs are counted likewise. A percentage is null where the mean size is within the margin. Agreement between methods doesn't show that they're right.", "quantities": [{"quantity": "the mean energy of 1/2 H₂(g) → H(surface), in eV", "methods_and_checks": ["r²SCAN+rVV10, on the lowest structures that a search on learned potentials and DFT's relaxations found. A mean or a change counts from the starting surface. RPBE, rev-vdW-DF2 and HSE06 are single points on the r²SCAN+rVV10 structures and lattice, and of those only rev-vdW-DF2 has dispersion. The cell keeps the untreated lattice, so a modified layer can be strained. Energies have no zero-point, thermal or spin–orbit terms, and none is a barrier. Against measurements, r²SCAN+rVV10 overbound atoms on metals by a mean 12% of their bonds (28% for halogens), where RPBE erred by 5%, and its shifts of levels were off by 38%. Both missed our marks. No binding energy was checked on a semiconductor."], "members": [{"member": "bare GaAs(110), at 8.9 per nm²", "note": "The added atoms lie on the surface, and break none of its back bonds.", "r²SCAN+rVV10": -0.18, "RPBE": 0.01, "rev-vdW-DF2": -0.08, "HSE06": -0.15}, {"member": "bare InP(110), at 8.2 per nm²", "note": "The added atoms lie on the surface, and break none of its back bonds.", "r²SCAN+rVV10": -0.24, "RPBE": -0.09, "rev-vdW-DF2": -0.17, "HSE06": -0.23}], "agreement": {"margin": 0.03, "all methods": {"on_each_member's_sign": {"agree": 1, "disagree": 0, "too_close_to_tell": 1}, "on_each_pair's_order": {"agree": 1, "disagree": 0}}, "RPBE against r²SCAN+rVV10": {"on_each_member's_sign": {"agree": 1, "disagree": 0, "too_close_to_tell": 1}, "on_each_pair's_order": {"agree": 1, "disagree": 0}, "mean_difference": 0.17, "mean_absolute_difference_as_percent_of_the_mean_size": 81.0, "mean_absolute_difference_in_changes_between_members_as_percent_of_their_mean_size": 66.7}, "rev-vdW-DF2 against r²SCAN+rVV10": {"on_each_member's_sign": {"agree": 2, "disagree": 0}, "on_each_pair's_order": {"agree": 1, "disagree": 0}, "mean_difference": 0.085, "mean_absolute_difference_as_percent_of_the_mean_size": 40.5, "mean_absolute_difference_in_changes_between_members_as_percent_of_their_mean_size": 50.0}, "HSE06 against r²SCAN+rVV10": {"on_each_member's_sign": {"agree": 2, "disagree": 0}, "on_each_pair's_order": {"agree": 1, "disagree": 0}, "mean_difference": 0.02, "mean_absolute_difference_as_percent_of_the_mean_size": 9.5, "mean_absolute_difference_in_changes_between_members_as_percent_of_their_mean_size": 33.3}}}, {"quantity": "the rise of the vacuum level over the slab's inside, in eV", "methods_and_checks": ["r²SCAN+rVV10, on the lowest structures that a search on learned potentials and DFT's relaxations found. A mean or a change counts from the starting surface. RPBE, rev-vdW-DF2 and HSE06 are single points on the r²SCAN+rVV10 structures and lattice, and of those only rev-vdW-DF2 has dispersion. The cell keeps the untreated lattice, so a modified layer can be strained. Energies have no zero-point, thermal or spin–orbit terms, and none is a barrier. Against measurements, r²SCAN+rVV10 overbound atoms on metals by a mean 12% of their bonds (28% for halogens), where RPBE erred by 5%, and its shifts of levels were off by 38%. Both missed our marks. No binding energy was checked on a semiconductor."], "members": [{"member": "bare GaAs(110), at 8.9 per nm²", "r²SCAN+rVV10": -0.23, "RPBE": -0.11, "rev-vdW-DF2": -0.15, "HSE06": -0.18}, {"member": "bare InP(110), at 8.2 per nm²", "r²SCAN+rVV10": -0.18, "RPBE": -0.1, "rev-vdW-DF2": -0.13, "HSE06": -0.14}], "agreement": {"margin": 0.03, "all methods": {"on_each_member's_sign": {"agree": 2, "disagree": 0}, "on_each_pair's_order": {"agree": 0, "disagree": 0, "too_close_to_tell": 1}}, "RPBE against r²SCAN+rVV10": {"on_each_member's_sign": {"agree": 2, "disagree": 0}, "on_each_pair's_order": {"agree": 0, "disagree": 0, "too_close_to_tell": 1}, "mean_difference": 0.1, "mean_absolute_difference_as_percent_of_the_mean_size": 48.8, "mean_absolute_difference_in_changes_between_members_as_percent_of_their_mean_size": 80.0}, "rev-vdW-DF2 against r²SCAN+rVV10": {"on_each_member's_sign": {"agree": 2, "disagree": 0}, "on_each_pair's_order": {"agree": 0, "disagree": 0, "too_close_to_tell": 1}, "mean_difference": 0.065, "mean_absolute_difference_as_percent_of_the_mean_size": 31.7, "mean_absolute_difference_in_changes_between_members_as_percent_of_their_mean_size": 60.0}, "HSE06 against r²SCAN+rVV10": {"on_each_member's_sign": {"agree": 2, "disagree": 0}, "on_each_pair's_order": {"agree": 1, "disagree": 0}, "mean_difference": 0.045, "mean_absolute_difference_as_percent_of_the_mean_size": 22.0, "mean_absolute_difference_in_changes_between_members_as_percent_of_their_mean_size": 20.0}}}]}